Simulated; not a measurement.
{"formula": "TaRh2Pt4", "space_group": "C2/m", "property": "relaxed structure and formation energy", "method": {"name": "r²SCAN", "program": "dft", "known_error": "On alloys and other crystals with few anions or none in our tests, it missed measured formation enthalpies by 0.05 eV per atom and volumes by 1.5% on average. Its competing phases and elements may have used any of our builds. Put on one zero, their energies agreed within 0.13 meV per atom in nine of ten, but about one magnetic run in fifty ended in another state."}, "notes": ["A learned potential took the relaxation's first steps, and DFT finished it. No distortion of lower symmetry was looked for, except any that an order of spins or orbitals brings, so the crystal may be unstable against one.", "The values with spin–orbit coupling rest on a further run, with no atom moved. All the others leave it out.", "The hull is built from a list of measured and predicted phases of these elements, in the same method. Most of those were relaxed by a learned potential and then loosely by DFT, which in a few left the potential's cell as it was.", "In our tests the cohesive energies of 22 transition metals missed by 0.4 eV per atom on average, and a compound carries its elements' errors in proportion.", "The states at the Fermi level are averaged over about 0.1 eV.", "A label such as Pt1 counts that element's sites, in the structure's order.", "The formation energy is relative to bcc Ta, fcc Rh and fcc Pt.", "Our list of phases has no other structure of this formula, so none was compared."], "structure": {"cell": {"a": 8.732, "b": 3.912, "c": 6.246, "beta": 98.78}, "sites": [["Ta", "2a", 0, 0, 0], ["Rh", "4i", 0.2879, 0, 0.8675], ["Pt", "4i", 0.147, 0, 0.4197], ["Pt", "4i", 0.4328, 0, 0.2829]], "relaxed_in": "r²SCAN", "before_relaxation": {"source": "a calculated one from the Alexandria database", "space_group": "C2/m", "cell": {"a": 8.795, "b": 3.951, "c": 6.29, "beta": 98.79}, "sites": [["Ta", "2a", 0, 0, 0], ["Rh", "4i", 0.2877, 0, 0.8663], ["Pt", "4i", 0.1464, 0, 0.4203], ["Pt", "4i", 0.4322, 0, 0.2826]]}}, "values": {"formation_energy_eV_per_atom": -0.442, "energy_above_hull_meV_per_atom": 58, "cohesive_energy_eV_per_atom": 6.38, "band_gap_eV": 0.0, "states_at_fermi_level_per_eV_per_atom": 0.9, "unenhanced_sommerfeld_coefficient_mJ_per_K2_per_mol_of_atoms": 2.13, "density_g_per_cm3": 18.38, "volume_Å3_per_atom": 15.06, "magnetic_order": "none", "formation_energy_with_spin_orbit_eV_per_atom": -0.434, "band_gap_with_spin_orbit_eV": 0.0, "states_at_fermi_level_with_spin_orbit_per_eV_per_atom": 0.9, "dimensions_of_bonding": 3, "is_polar": false, "nearest_neighbours_Å": {"Rh–Pt": 2.71, "Ta–Rh": 2.73, "Ta–Pt": 2.74}, "neighbours": {"Ta": "6 Rh (4 at 2.73 and 2 at 2.76 Å) and 6 Pt (2 at 2.74 and 4 at 2.76 Å) [cuboctahedron]", "Rh": "7 Pt at 2.71 to 2.88 Å, 2 Rh at 2.71 Å and 3 Ta (2 at 2.73 and 1 at 2.76 Å) [cuboctahedron]", "Pt1": "1 Ta at 2.74 Å, 8 Pt at 2.74 to 2.90 Å and 3 Rh (2 at 2.77 and 1 at 2.88 Å) [cuboctahedron]", "Pt2": "4 Rh (1 at 2.71, 1 at 2.74 and 2 at 2.80 Å), 6 Pt at 2.75 to 2.86 Å and 2 Ta at 2.76 Å [cuboctahedron]"}, "shortest_distances_of_other_pairs_Å": {"Ta–Ta": 3.91}, "lowest_mixture_of_other_formulas": [{"formula": "TaRh2Pt6", "space_group": "P4_2/mnm", "share_of_atoms": 0.771, "formation_energy_eV_per_atom": -0.434, "structure_is_from": "Alexandria"}, {"formula": "TaRh2Pt", "space_group": "P4/mmm", "share_of_atoms": 0.229, "formation_energy_eV_per_atom": -0.722, "structure_is_from": "OQMD"}], "energy_above_that_mixture_meV_per_atom": 58}, "notes_on_the_results": {"notes": ["No lower state came from starting with parallel or opposed spins."]}, "run_times": {"relaxation_and_ground_state": ["The learned potential PET-MAD, first guess at the structure, which DFT may not use (7 atoms): 15 s on 4 vCPUs (Intel Xeon).", "r²SCAN single point, 14 runs (7 atoms): from 14 s (320 k-points, light settings) to 40 s (320 k-points, spin-polarised, light settings) on 4 vCPUs (AMD EPYC), summing to 5.4 min.", "r²SCAN single point, 5 runs: from 9 s (7 atoms, 864 k-points) to 30 s (14 atoms, 192 k-points, spin-polarised, light settings) on 16 vCPUs (AMD EPYC), summing to 84 s.", "r²SCAN relaxation (7 atoms, 400 k-points, 6 steps): 10 s on 16 vCPUs (AMD EPYC).", "r²SCAN single point with band energies (7 atoms, 480 k-points, bands at 593 k-points): 11 s on 16 vCPUs (AMD EPYC).", "r²SCAN single point with density of states (7 atoms, 240 k-points, 1,920-point k-mesh for the density of states): 10 s on 16 vCPUs (AMD EPYC).", "r²SCAN+SOC single point with density of states (7 atoms, 240 k-points, 1,920-point k-mesh for the density of states): 48 s on 16 vCPUs (AMD EPYC).", "Together these used 66 vCPU-minutes."]}}